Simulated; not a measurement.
{"formula": "Li6O(PO4)Br", "space_group": "F-43m", "property": "Pockels effect", "method": {"name": "r²SCAN perturbation theory for χ⁽²⁾, the Raman tensors, the Born charges and the vibrations at Γ, in a clamped cell at 0 K and at low optical frequency", "program": "The DFT code, with our own scripts for combining those by Veithen, Gonze and Ghosez's formula", "known_error": "In our tests on ten bulk crystals with gaps over 1.5 eV in r²SCAN, a main entry was typically 16% from the measured one and 0.6 to 1.3 times it, but three or four times off against films of AlN and GaN, and other entries were rougher."}, "notes": ["r is in Voigt's notation, with x, y and z along a, b and c. Symmetry gives the entries that aren't listed, and all change sign in the inverted crystal.", "Each largest value is over all polarisations of the light and directions of the field. The field's sense, which isn't given, is the one that makes r positive, and its parts' signs follow that.", "A field E changes the refractive index n by −n³rE/2.", "A direction in square brackets is a lattice vector's.", "The remaining notes are on the crystal's structure and ground state.", "The gap in r²SCAN is typically 20 to 30% too narrow, by our tests."], "structure": {"cell": {"a": 8.271}, "sites": [["Li", "24f", 0.2329, 0, 0], ["P", "4c", 0.25, 0.25, 0.25], ["O", "4a", 0, 0, 0], ["O", "16e", 0.3579, 0.3579, 0.3579], ["Br", "4d", 0.75, 0.75, 0.75]], "relaxed_in": "r²SCAN", "starting_structure": "a calculated one from the Materials Project"}, "values": {"largest_r_pm_per_V": 1.87, "largest_n3r_pm_per_V": 8.44, "largest_n3r_over_the_permittivity_along_the_field_pm_per_V": 0.9, "of_the_largest_r": {"light_polarised": "along [111]", "field": "along [111]", "electrons_part_pm_per_V": 0.09, "ions_part_pm_per_V": 1.78, "clamped_permittivity_along_the_field": 9.36, "vibrations_that_give_most": [{"frequency_cm-1": 109, "part_pm_per_V": 1.02, "kinetic_energy": "63% on Br, 19% on Li and 13% on O"}, {"frequency_cm-1": 228, "part_pm_per_V": 0.36, "kinetic_energy": "53% on Li, 28% on O and 17% on P"}]}, "r_pm_per_V": {"r41": 1.62}, "electrons_parts_pm_per_V": {"r41": 0.07}, "ions_parts_pm_per_V": {"r41": 1.54}, "refractive_index": 1.653}, "ground_state": {"method": "r²SCAN", "program": "dft", "energy_above_hull_meV_per_atom": 0, "magnetic_order": "none"}, "notes_on_the_results": {"notes": ["The electrons' response keeps r²SCAN's own gap, which is about 6.2 eV on its k-mesh, though a mesh can miss the band edges. The cell is clamped, as above its acoustic resonances, so the part that a piezoelectric strain adds is left out.", "The product n³r is largest for about the same light and field as r.", "The ratio of n³r to the clamped permittivity along the field is largest for about the same light and field as r."]}, "run_times": {"this_property": ["r²SCAN DFPT Raman tensors and χ⁽²⁾ with their ground state (13 atoms, 3×3×3 k-mesh, 4×4×4 k-mesh for the density and further k-points of its own for the field's response): 12 s on 16 vCPUs (AMD EPYC).", "r²SCAN DFPT Γ-point phonons, permittivity and Born charges with their ground state (13 atoms, 4×4×4 k-mesh, further k-points of its own for the field's response): 43 s on 4 vCPUs (AMD EPYC).", "Together these used 6.1 vCPU-minutes."]}}